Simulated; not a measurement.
{"formula": "SrHfTiIr2", "space_group": "I-4m2", "property": "electric field gradients and quadrupole couplings", "method": {"name": "r²SCAN", "program": "dft", "known_error": "These runs use's own PAW data, which differ from the ground state's."}, "notes": ["The gradients are for atoms at rest. Vzz is the tensor's principal value of largest size. A coupling is the size of eQVzz/h, for the isotope's tabulated quadrupole moment Q (Stone, IAEA, INDC(NDS)-0833, 2021).", "Spin–orbit coupling is left out, which can move the gradients at and beside Hf and Ir. In our tests it moved some heavy elements' by next to nothing, and Bi's in Bi₂Se₃ by over half."], "caution": "Some of these results are doubtful; see the notes after them.", "structure": {"cell": {"a": 4.385, "c": 11.168}, "sites": [["Sr", "2a", 0, 0, 0], ["Hf", "2c", 0, 0.5, 0.25], ["Ti", "2d", 0, 0.5, 0.75], ["Ir", "4e", 0, 0, 0.3799]], "relaxed_in": "r²SCAN", "starting_structure": "a calculated one from the Alexandria database"}, "values": {"sites": {"Sr": {"Vzz_1e21_V_per_m2": 3.39, "asymmetry": 0.0, "isotope": "87Sr", "quadrupole_coupling_size_MHz": 25.0, "highest_NQR_line_MHz": 4.16}, "Hf": {"Vzz_1e21_V_per_m2": 22.5, "asymmetry": 0.0, "isotope": "177Hf", "quadrupole_coupling_size_MHz": 1830, "highest_NQR_line_MHz": 392}, "Ti": {"Vzz_1e21_V_per_m2": 3.49, "asymmetry": 0.0, "isotope": "49Ti", "quadrupole_coupling_size_MHz": 20.9, "highest_NQR_line_MHz": 4.47}, "Ir": {"Vzz_1e21_V_per_m2": -31.9, "asymmetry": 0.08, "Vzz_axis": "along c (towards a neighbouring Ir)", "isotope": "191Ir", "quadrupole_coupling_size_MHz": 630, "highest_NQR_line_MHz": 315}}}, "ground_state": {"method": "r²SCAN", "program": "dft", "energy_above_hull_meV_per_atom": null, "magnetic_order": "none"}, "notes_on_the_results": {"notes": ["By Löwdin's projections in the DFT code, Ir's d orbitals hold 8.05 electrons, and dxy + dx²−y² − (dxz + dyz)/2 − dz² is +0.06, with z along the axis of Vzz. These counts move charge from anions to cations, so they compare only between sites with like neighbours, and to about 0.03 electron. A positive imbalance makes Vzz more positive, but uneven p orbitals, which aren't counted, often outweigh it.", "The gradient at Ir is less sure than the known error says.", "At Sr, Hf and Ti, a coarser mesh of k-points may change the gradient by up to a quarter, or by 0.04 × 10²¹ V/m² where it is small.", "The remaining notes are on the crystal's structure and ground state.", "We don't give the energy above the hull, which is in doubt."]}, "run_times": {"this_property": ["r²SCAN single point with electric field gradients (5 atoms, 4,000 k-points): 2.2 min on 4 vCPUs (Intel Xeon).", "r²SCAN single point with electric field gradients on a coarser k-mesh as a check (5 atoms, 1,600 k-points): 29 s on 4 vCPUs (Intel Xeon).", "r²SCAN single point (5 atoms, 864 k-points): 20 s on 4 vCPUs (AMD EPYC).", "Together these used 12 vCPU-minutes."]}}